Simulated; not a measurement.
{"formula": "NiRhAu2", "space_group": "P4mm", "property": "optical response and colour of a metal", "method": {"name": "r²SCAN", "program": "dft", "known_error": "In our tests on 21 metals, its reflectance near 633 nm missed the measured one by 4 percentage points in the median, but by 19 to 28 in copper, TiN and AuAl₂, and in an earlier test by 38 in VN."}, "notes": ["The spectrum is that of independent particles, without local fields or spin–orbit coupling. The free electrons' damping isn't calculated, but taken as 0.1 eV. The transitions between bands are smeared by 0.1 eV, and their lifetimes, which would smooth peaks and dips, are left out.", "A reflectance is a flat surface's at normal incidence, and the colour is that of its mirror reflection in daylight. They and ε are means over polarisations. The film is free-standing and has that mean ε, and the sunlight is AM1.5G. The sphere is far smaller than the wavelength, and a value for a range is a mean over photon energy.", "r²SCAN puts the filled d bands of Au too high, so any transitions from them begin too low, in a true metal by some tenths of an eV. These are the figures of the magnetic order that is given, and can change much with that order. The plasma energy and colour can be far off if the moments are false.", "The lowest plasmon is taken as the first energy at which ε₁ rises through zero with an ε₂ under 2, or under 5 if that zero is sharp.", "The remaining notes are on the crystal's structure and ground state.", "The magnetic orders were compared without spin–orbit coupling, which is strong on Rh, and can change which is lowest.", "r²SCAN can give a metal moments that are too large, or that the real one lacks, and can choose the wrong order."], "caution": "The crystal's structure or ground state is in some doubt; see the notes after the results.", "values": {"unscreened_plasma_energy_of_free_electrons_eV": 5.79, "least_unscreened_plasma_energy_over_polarisations_eV": 5.46, "polarisation_of_plasmon_and_onset": "none, as they are those of the mean ε", "lowest_plasmon_eV": null, "interband_onset_eV": null, "reflectance_percent": {"450 nm": 63, "550 nm": 70, "633 nm": 70, "650 nm": 70}, "permittivity_at_633_nm": {"ε1": -15, "ε2": 23}, "interband_ε2": {"0.5 eV": 98, "0.75 eV": 60, "1 eV": 58, "1.25 eV": 38, "1.5 eV": 34, "2 eV": 22, "3 eV": 10, "5 eV": 5.0}, "plasmonic_quality_−ε1/ε2_at_633_nm": 0.63, "colour_CIELAB": {"L*": 87, "a*": -2, "b*": 6, "C*": 6}, "sunlight_absorbed_by_an_opaque_piece_percent": 29, "daylight_through_a_10_nm_film_percent": 20, "width_of_hyperbolic_range_eV": 0.0, "absorption_of_a_small_sphere_in_water_um2_per_um3": {"400 to 700 nm": 16, "700 to 1350 nm": 3.2}, "mean_interband_ε2_from_800_to_2500_nm": 55}, "structure": {"cell": {"a": 2.798, "c": 7.651}, "sites": [["Ni", "1a", 0, 0, 0], ["Rh", "1b", 0.5, 0.5, 0.2016], ["Au", "1a", 0, 0, 0.4711], ["Au", "1b", 0.5, 0.5, 0.7616]], "relaxed_in": "r²SCAN", "starting_structure": "a calculated one from the Alexandria database"}, "ground_state": {"method": "r²SCAN", "program": "dft", "energy_above_hull_meV_per_atom": 66, "magnetic_order": "ferromagnetic", "kind_of_order_is_decided_in_this_method": false}, "notes_on_the_results": {"notes": ["The free electrons' plasma energy is 5.79 eV (6.0 across c and 5.5 along c). The mean ε₁ first rises through zero at 8.87 eV, but with an ε₂ of 2.8 that is too damped to count as a plasmon. With such a loss a zero counts only if its width is under a fifth of its energy, and this one's width is more than that energy. The mean ε has no plasmon up to 24 eV.", "The mean ε₂ of the transitions between bands is already over 1 at 0.3 eV, the lowest energy that is looked at, so no onset is given.", "At 633 nm, depending on the polarisation, it reflects 72% across c and 66% along c, a contrast of 6 points.", "The absorption of a small sphere of it in water has no strong, clear peak between 0.5 and 5 eV, but rises to 90 μm² per μm³ by 5 eV. The sphere's plasmon needs ε₁ near −3.5 and a small ε₂.", "From 7.89 eV to 8 eV, the highest that is looked at, ε₁ is negative for one polarisation and positive for another. But to count as hyperbolic it has to be larger in size than ε₂ in both, and no such range is 0.05 eV wide. Within that stretch it comes nearest at 7.99 eV, where ε is −0.45 + 3.4i across c and 0.07 + 3.3i along c.", "The remaining notes are on the crystal's structure and ground state.", "The magnetic order is undecided, since the lowest states are too close to rank with confidence."]}, "run_times": {"this_property": ["r²SCAN single point with independent-particle optics (4 atoms, 3,468 k-points, 1,734-point k-mesh for the optics, 68 bands, k·p interpolation between the k-points, spin-polarised): 2.9 min on 4 vCPUs (Intel Xeon)."]}}